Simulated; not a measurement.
{"formula": "Ti2FeAu", "space_group": "P4/mmm", "property": "altermagnetism and spin splitting", "method": {"name": "r²SCAN", "program": "dft", "known_error": "Its classing of a given order agreed with a second analysis for all 137 antiferromagnets in our tests, so it is as sure as the calculated order and structure."}, "notes": ["The values leave out spin–orbit coupling.", "The remaining notes are on the crystal's structure and ground state.", "r²SCAN puts the magnetic metals Cr, Fe and Co too low in energy beside many of their compounds, so one that has been made can seem unstable, most of all where that element is among its competing phases.", "r²SCAN can give a metal moments that are too large, or that the real one lacks, and can choose the wrong order."], "caution": "The crystal's structure or ground state is in some doubt; see the notes after the results.", "values": {"is_altermagnet": false, "largest_spin_moment_within_a_sphere_μB": 2.09}, "structure": {"cell": {"a": 3.074, "c": 6.486}, "sites": [["Ti", "2g", 0, 0, 0.2202], ["Fe", "1c", 0.5, 0.5, 0], ["Au", "1d", 0.5, 0.5, 0.5]], "relaxed_in": "r²SCAN", "starting_structure": "a calculated one from the Alexandria database"}, "ground_state": {"method": "r²SCAN", "program": "dft", "energy_above_hull_meV_per_atom": 33, "magnetic_order": "antiferromagnetic"}, "notes_on_the_results": {"notes": ["In the calculated order, spins are parallel out to 6.15 Å, and opposed in all of the Fe–Fe pairs at 6.49 Å and in none at 6.87 Å. The real crystal's pattern can be another.", "It isn't an altermagnet, since a translation takes one spin's atoms to the other's, which makes the two spins' bands the same at every k-point. None of the orders that were searched is one.", "The remaining notes are on the crystal's structure and ground state.", "Against the structure on which the magnetic orders were first compared, the lowest one's relaxation strains the crystal by up to 2.0%."]}}